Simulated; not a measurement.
{"formula": "La2Fe2I", "space_group": "P6_3/mmc", "property": "altermagnetism and spin splitting", "method": {"name": "r²SCAN+rVV10", "program": "dft", "known_error": "Its classing of a given order agreed with a second analysis for all 137 antiferromagnets in our tests, so it is as sure as the calculated order and structure."}, "notes": ["These values belong to the calculated collinear order, which may well not be the real one, and another order would have others.", "The values leave out spin–orbit coupling.", "The remaining notes are on the crystal's structure and ground state.", "A non-collinear magnetic order, of which none was calculated, may be lower.", "r²SCAN+rVV10 can give a metal moments that are too large, or that the real one lacks, and can choose the wrong order.", "r²SCAN puts the magnetic metals Cr, Fe and Co too low in energy beside many of their compounds, so this crystal's energy above the hull may be too high."], "caution": "The crystal's structure or ground state is in some doubt; see the notes after the results.", "structure": {"cell": {"a": 4.14, "c": 17.938}, "sites": [["La", "4e", 0, 0, 0.107], ["Fe", "4f", "1/3", "2/3", 0.5027], ["I", "2c", "1/3", "2/3", 0.25]], "relaxed_in": "r²SCAN+rVV10", "starting_structure": "a measured one from the Crystallography Open Database"}, "values": {"is_altermagnet": false, "largest_spin_moment_within_a_sphere_μB": 2.33, "best_other_order_less_best_altermagnet_meV_per_magnetic_atom": -17}, "ground_state": {"method": "r²SCAN+rVV10", "program": "dft", "energy_above_hull_meV_per_atom": 71, "magnetic_order": "antiferromagnetic"}, "notes_on_the_results": {"notes": ["In the calculated order, spins are opposed in 1/3 of the Fe–Fe pairs at 2.39 Å. The real crystal's pattern can be another.", "It isn't an altermagnet, since a translation takes one spin's atoms to the other's, which makes the two spins' bands the same at every k-point. Of the orders that were searched, the best altermagnet lies 17 meV per Fe higher. That compares the best order of each sort on the structure and k-points of the search's rougher runs, and so leaves out what each gains by relaxing.", "The remaining notes are on the crystal's structure and ground state.", "In its magnetic order, a distortion strains the crystal by up to 0.8% and shifts atoms by up to 0.01 Å, which is averaged out in the structure that is given."]}}